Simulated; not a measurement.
{"formula": "YCoGa3Ge", "space_group": "I4mm", "property": "optical response and colour of a metal", "method": {"name": "r²SCAN", "program": "dft", "known_error": "In our tests on 21 metals, its reflectance near 633 nm missed the measured one by 4 percentage points in the median, but by 19 to 28 in copper, TiN and AuAl₂, and in an earlier test by 38 in VN."}, "notes": ["The spectrum is that of independent particles, without local fields or spin–orbit coupling. The free electrons' damping isn't calculated, but taken as 0.1 eV. The transitions between bands are smeared by 0.1 eV, and their lifetimes, which would smooth peaks and dips, are left out.", "A reflectance is a flat surface's at normal incidence, and the colour is that of its mirror reflection in daylight. They and ε are means over polarisations. The film is free-standing and has that mean ε, and the sunlight is AM1.5G. The sphere is far smaller than the wavelength, and a value for a range is a mean over photon energy. The dip is the lowest clear local minimum from 390 to 750 nm, and its place is only rough.", "The lowest plasmon is taken as the first energy at which ε₁ rises through zero with an ε₂ under 2, or under 5 if that zero is sharp. The strongest peak of energy loss can lie far higher. Over 8 eV ε₁ often grazes zero, so the plasmon can be many eV wide, and another zero could have counted. Its energy hasn't been tested against measurement.", "The remaining notes are on the crystal's structure and ground state.", "r²SCAN puts the magnetic metals Cr, Fe and Co too low in energy beside many of their compounds, so one that has been made can seem unstable, most of all where that element is among its competing phases."], "values": {"unscreened_plasma_energy_of_free_electrons_eV": 3.44, "least_unscreened_plasma_energy_over_polarisations_eV": 1.81, "polarisation_of_plasmon_and_onset": "across c", "lowest_plasmon_eV": 15.16, "interband_onset_eV": null, "reflectance_percent": {"450 nm": 53, "550 nm": 53, "633 nm": 55, "650 nm": 54}, "permittivity_at_633_nm": {"ε1": 5.6, "ε2": 28}, "dip_in_reflectance": {"wavelength_nm": 480, "reflectance_percent": 51}, "interband_ε2": {"0.5 eV": 53, "0.75 eV": 45, "1 eV": 28, "1.25 eV": 27, "1.5 eV": 30, "2 eV": 28, "3 eV": 21, "5 eV": 9.1}, "colour_CIELAB": {"L*": 78, "a*": 1, "b*": 1, "C*": 2}, "sunlight_absorbed_by_an_opaque_piece_percent": 43, "daylight_through_a_10_nm_film_percent": 19, "width_of_hyperbolic_range_eV": 0.0, "absorption_of_a_small_sphere_in_water_um2_per_um3": {"400 to 700 nm": 11, "700 to 1350 nm": 4.7}, "mean_interband_ε2_from_800_to_2500_nm": 36}, "structure": {"cell": {"a": 4.157, "c": 23.927}, "sites": [["Y", "2a", 0, 0, 0], ["Y", "2a", 0, 0, 0.2946], ["Co", "2a", 0, 0, 0.1424], ["Co", "2a", 0, 0, 0.8631], ["Ga", "4b", 0, 0.5, 0.0903], ["Ga", "4b", 0, 0.5, 0.1964], ["Ga", "4b", 0, 0.5, 0.4026], ["Ge", "2a", 0, 0, 0.4999], ["Ge", "2a", 0, 0, 0.7701]], "relaxed_in": "r²SCAN", "starting_structure": "a calculated one, made by putting other elements into a structure from the Materials Project or the Crystallography Open Database and relaxing it with the learned potential PET-OMat"}, "ground_state": {"method": "r²SCAN", "program": "dft", "energy_above_hull_meV_per_atom": 15, "magnetic_order": "none"}, "notes_on_the_results": {"notes": ["The free electrons' plasma energy is 3.44 eV (4.0 across c and 1.8 along c). The plasmon is given for light polarised across c, where the crystal conducts best. That polarisation's ε₁ first rises through zero at 1.08 eV, but with an ε₂ of 26 that is too damped to count as a plasmon. The lowest zero that is sharp, or has little loss, is the plasmon at 15.16 eV.", "For light polarised across c, the ε₂ of the transitions between bands is already over 1 at 0.3 eV, the lowest energy that is looked at, so no onset is given. A clear window, in which it stays under 1 just above the plasmon, is looked for only where the plasmon lies under 5 eV.", "At 633 nm, by axis, ε is 4.4 + 20i across c and 8.0 + 44i along c. Depending on the polarisation, it reflects 50% across c and 63% along c, a contrast of 13 points.", "The absorption of a small sphere of it in water has no strong, clear peak between 0.5 and 5 eV, but rises to 59 μm² per μm³ by 5 eV. The sphere's plasmon needs ε₁ near −3.5 and a small ε₂.", "From 2.03 eV to 3.26 eV, ε₁ is negative for one polarisation and positive for another, and that is the widest of several such stretches. But to count as hyperbolic it has to be larger in size than ε₂ in both, and no such range is 0.05 eV wide. Within that stretch it comes nearest at 2.84 eV, where ε is 5.1 + 20i across c and −5.8 + 23i along c."]}, "run_times": {"this_property": ["r²SCAN single point with independent-particle optics (12 atoms, 288 k-points, 165 bands, k·p interpolation between the k-points): 2.4 min on 4 vCPUs (AMD EPYC)."]}}